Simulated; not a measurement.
{"pair": "C–Rb", "atomic_numbers": [6, 37], "series": ["Short-range repulsion between C and another atom", "Short-range repulsion between Rb and another atom"], "about": "The energy of two neutral atoms as they're pushed together, over that of the separate atoms in the same method. It sets how an ion scatters and slows in plasma etching, sputtering and implantation. Each value is that of the lowest electronic state found with the nuclei at rest. A real collision can be too fast to stay in that state, and can eject electrons, and in a solid the neighbours change the last few eV.", "method": "All-electron calculations in PySCF, spin-unrestricted, with scalar relativity (spin-free X2C), Gaussian nuclei, density fitting and no spin–orbit coupling. The basis is Dyall's uncontracted all-electron triple-zeta one, to which we added even-tempered diffuse functions, and d and f functions in its gaps. It has no counterpoise correction. Of the functionals, r²SCAN is the main one, and only ωB97M-V has a term for dispersion.", "search": "At each distance r²SCAN searched the spins and the numbers of filled σ, π, δ and φ orbitals, in the like double-zeta basis, with real orbitals and the symmetry C2v. It moved one electron at a time, tried the neighbouring distances' configurations and orbitals, and tried opposite spins on the two atoms. The other methods ranked up to twelve of its configurations within 2 eV of its lowest, in that basis. Its own lowest few and each of theirs were then run in the triple-zeta basis, where each method gives its lowest. They all start from r²SCAN's orbitals, so they can miss a state that it puts higher or lacks, as where Hartree–Fock would part the two spins further, or slide into another of the same symmetry. No solution's stability was tested, so one may be a saddle point, and too high. For each free atom, up to eight within 2 eV were run in every method. A d-block atom was also run from every high-spin filling of its s and d orbitals, and of their hybrids. Under about 100 eV, Hartree–Fock then made a like search of its own for the pair, and gives the lower of its two results. MP2 and CCSD(T) weren't run on that search's states.", "correlated_methods": "CCSD(T) is unrestricted MP2 in the triple-zeta basis, plus the difference between CCSD(T) and MP2 in the double-zeta one, without its highest empty orbitals. For the pair it's the lowest over the configurations that are lowest in r²SCAN, ωB97M-V or MP2. A run with an amplitude over 0.6 has broken down, and isn't counted, for the pair or for an atom. CCSD(T) also needs the same Hartree–Fock determinant in both bases. So under 100 eV it isn't given where a jump in the difference between their MP2 correlation energies suggests otherwise, as at about 0.2% of points. MP2 and CCSD(T) correlate the outer 33 of the 43 electrons, and are given only at distances where a gap still lies between those and the rest. In MP2 tests of four heavy pairs that freeze shallow shells, that raised the repulsion by up to 4% at 20 to 110 eV, and by up to 16% at a few eV.", "formulas": "ZBL, Kr–C and Molière aren't calculations of this pair. They're the general screened Coulomb formulas that simulators of sputtering and implantation use, with the last two on Firsov's screening length, as in SDTrimSP's manual (Mutzke et al., report IPP 2019-02).", "numerical_checks": "A sample of 89 pairs was searched again, about twice as widely. Atoms with open d shells are the hardest to search, and there is one such atom in 39 of those pairs, and two in 14. Of the sample's 1845 distances, the second search was over 0.05 eV lower at 5 (at worst by 0.08 eV, for Mg–La at 2.2 Å, or 4% of its energy of 2.11 eV), and the first at 4 (at worst by 0.12 eV, for Br–Zr at 2 Å, or 7.1% of its energy of -1.67 eV). At 24 test geometries of 12 pairs, a much finer grid, exact integrals on the same density, and dropping fewer nearly dependent functions each moved r²SCAN's repulsion by at most 0.004 eV, and at most 0.7%.", "lab_check": "This sort of pair hasn't been checked against measurements, which we have only for pairs of noble gases. Pairs of noble gases missed our check against 26 curves of 14 pairs, which were fitted to the scattering of fast beams between 1954 and 1974, and mostly come from one review (Leonas, Sov. Phys. Usp. 15, 266 (1973)). At the middles of those curves, from 0.4 to 78 eV, r²SCAN's closest approach is off by a mean 5.4% (the mark was 5%, the signed mean is +3.7% and the worst 13%), CCSD(T)'s by 5.4% and the ZBL formula's by 9.7%. In its changes between pairs, of a mean 0.61 Å, r²SCAN is off by 21% (the mark was a third), with the right sign in 219 of the 222 over 0.1 Å.", "free_atoms_in_r²SCAN": {"C": {"spin": 2, "highest_filled_level_eV": -6.57}, "Rb": {"spin": 1, "highest_filled_level_eV": -2.49}}, "energies_eV": [{"distance_Å": 0.125, "r²SCAN": 10427.3, "LDA": 10418.6, "PBE0": 10425.7, "ωB97M-V": 10427.9, "Hartree–Fock": 10433.1, "MP2": 10427.4, "CCSD(T)": 10427.9, "ZBL": 10538.6, "Kr–C": 10555.5, "Molière": 10105.6}, {"distance_Å": 0.15, "r²SCAN": 7516.7, "LDA": 7508.7, "PBE0": 7515.2, "ωB97M-V": 7517.0, "Hartree–Fock": 7521.6, "MP2": 7516.1, "CCSD(T)": 7516.5, "ZBL": 7652.1, "Kr–C": 7666.7, "Molière": 7351.8}, {"distance_Å": 0.2, "r²SCAN": 4342.5, "LDA": 4335.0, "PBE0": 4341.3, "ωB97M-V": 4342.8, "Hartree–Fock": 4347.4, "MP2": 4341.8, "CCSD(T)": 4342.2, "ZBL": 4432.6, "Kr–C": 4469.1, "Molière": 4312.6}, {"distance_Å": 0.25, "r²SCAN": 2802.0, "LDA": 2794.1, "PBE0": 2801.2, "ωB97M-V": 2802.8, "Hartree–Fock": 2809.0, "MP2": 2802.6, "CCSD(T)": 2803.2, "ZBL": 2786.7, "Kr–C": 2840.2, "Molière": 2778.9}, {"distance_Å": 0.3, "r²SCAN": 1913.3, "LDA": 1906.3, "PBE0": 1913.3, "ωB97M-V": 1914.8, "Hartree–Fock": 1922.2, "MP2": 1915.8, "CCSD(T)": 1916.4, "ZBL": 1850.5, "Kr–C": 1908.7, "Molière": 1909.1}, {"distance_Å": 0.35, "r²SCAN": 1322.3, "LDA": 1316.6, "PBE0": 1322.0, "ωB97M-V": 1323.1, "Hartree–Fock": 1328.3, "MP2": 1323.4, "CCSD(T)": 1323.8, "ZBL": 1279.5, "Kr–C": 1334.2, "Molière": 1372.9}, {"distance_Å": 0.4, "r²SCAN": 934.0, "LDA": 929.2, "PBE0": 933.8, "ωB97M-V": 934.7, "Hartree–Fock": 939.0, "MP2": 934.6, "CCSD(T)": 935.0, "ZBL": 912.9, "Kr–C": 960.5, "Molière": 1020.9}, {"distance_Å": 0.45, "r²SCAN": 676.8, "LDA": 672.6, "PBE0": 676.7, "ωB97M-V": 677.5, "Hartree–Fock": 681.5, "MP2": 677.5, "CCSD(T)": 677.8, "ZBL": 668.2, "Kr–C": 707.7, "Molière": 778.2}, {"distance_Å": 0.5, "r²SCAN": 503.1, "LDA": 499.2, "PBE0": 503.1, "ωB97M-V": 503.9, "Hartree–Fock": 507.8, "MP2": 503.8, "CCSD(T)": 504.2, "ZBL": 499.5, "Kr–C": 531.5, "Molière": 604.5}, {"distance_Å": 0.6, "r²SCAN": 297.4, "LDA": 294.1, "PBE0": 297.4, "ωB97M-V": 298.2, "Hartree–Fock": 302.0, "MP2": 298.1, "CCSD(T)": 298.6, "ZBL": 293.4, "Kr–C": 313.9, "Molière": 379.7}, {"distance_Å": 0.7, "r²SCAN": 185.6, "LDA": 182.6, "PBE0": 185.5, "ωB97M-V": 186.1, "Hartree–Fock": 190.1, "MP2": 186.0, "CCSD(T)": 186.6, "ZBL": 181.4, "Kr–C": 194.7, "Molière": 247.4}, {"distance_Å": 0.8, "r²SCAN": 116.3, "LDA": 113.6, "PBE0": 116.1, "ωB97M-V": 116.6, "Hartree–Fock": 120.3, "MP2": 116.6, "CCSD(T)": 117.2, "ZBL": 116.6, "Kr–C": 125.3, "Molière": 165.1}, {"distance_Å": 0.9, "r²SCAN": 72.21, "LDA": 69.85, "PBE0": 72.03, "ωB97M-V": 72.45, "Hartree–Fock": 75.84, "MP2": 72.53, "CCSD(T)": 73.01, "ZBL": 77.15, "Kr–C": 83.12, "Molière": 112.2}, {"distance_Å": 1.0, "r²SCAN": 44.67, "LDA": 42.67, "PBE0": 44.52, "ωB97M-V": 44.87, "Hartree–Fock": 47.99, "MP2": 45.02, "CCSD(T)": 45.44, "ZBL": 52.28, "Kr–C": 56.44, "Molière": 77.23}, {"distance_Å": 1.1, "r²SCAN": 27.76, "LDA": 26.06, "PBE0": 27.64, "ωB97M-V": 27.96, "Hartree–Fock": 30.87, "MP2": 28.14, "CCSD(T)": 28.51, "ZBL": 36.12, "Kr–C": 39.04, "Molière": 53.72}, {"distance_Å": 1.2, "r²SCAN": 17.43, "LDA": 15.97, "PBE0": 17.35, "ωB97M-V": 17.65, "Hartree–Fock": 20.41, "MP2": 17.85, "CCSD(T)": 18.18, "ZBL": 25.38, "Kr–C": 27.41, "Molière": 37.69}, {"distance_Å": 1.3, "r²SCAN": 11.1, "LDA": 9.825, "PBE0": 11.05, "ωB97M-V": 11.35, "Hartree–Fock": 14.0, "MP2": 11.54, "CCSD(T)": 11.85, "ZBL": 18.1, "Kr–C": 19.47, "Molière": 26.63}, {"distance_Å": 1.4, "r²SCAN": 7.142, "LDA": 6.01, "PBE0": 7.131, "ωB97M-V": 7.425, "Hartree–Fock": 10.0, "MP2": 7.613, "CCSD(T)": 7.889, "ZBL": 13.08, "Kr–C": 13.97, "Molière": 18.92}, {"distance_Å": 1.5, "r²SCAN": 4.604, "LDA": 3.577, "PBE0": 4.614, "ωB97M-V": 4.893, "Hartree–Fock": 7.393, "MP2": 5.09, "CCSD(T)": 5.331, "ZBL": 9.575, "Kr–C": 10.1, "Molière": 13.52}, {"distance_Å": 1.6, "r²SCAN": 2.925, "LDA": 1.98, "PBE0": 2.941, "ωB97M-V": 3.184, "Hartree–Fock": 5.581, "MP2": 3.411, "CCSD(T)": 3.601, "ZBL": 7.087, "Kr–C": 7.351, "Molière": 9.7}, {"distance_Å": 1.8, "r²SCAN": 0.991, "LDA": 0.182, "PBE0": 0.99, "ωB97M-V": 1.118, "Hartree–Fock": 2.954, "MP2": 1.428, "CCSD(T)": 1.5, "ZBL": 4.005, "Kr–C": 3.954, "Molière": 5.051}, {"distance_Å": 2.0, "r²SCAN": -0.756, "LDA": -1.32, "PBE0": -0.652, "ωB97M-V": -0.473, "Hartree–Fock": 0.733, "MP2": -0.371, "CCSD(T)": -0.23, "ZBL": 2.348, "Kr–C": 2.16, "Molière": 2.663}, {"distance_Å": 2.2, "r²SCAN": -1.772, "LDA": -2.21, "PBE0": -1.658, "ωB97M-V": -1.555, "Hartree–Fock": -0.563, "MP2": -1.454, "CCSD(T)": -1.331, "ZBL": 1.421, "Kr–C": 1.194, "Molière": 1.418}], "closest_approach": {"about": "The turning point of a head-on collision with that energy in the centre-of-mass frame, by interpolating each method's energies.", "values": [{"energy_eV": 1, "distance_Å": {"r²SCAN": 1.799, "LDA": 1.699, "PBE0": 1.799, "ωB97M-V": 1.813, "Hartree–Fock": 1.971, "MP2": 1.844, "CCSD(T)": 1.852, "ZBL": 2.347, "Kr–C": 2.26, "Molière": 2.312}, "formulas'_errors_in_%_of_r²SCAN's_distance": {"ZBL": 30.4, "Kr–C": 25.6, "Molière": 28.5}, "of_the_methods_but_Hartree–Fock": {"spread_in_%_of_r²SCAN's_distance": 8.5, "against_ZBL": "all stop the atoms closer together"}}, {"energy_eV": 3, "distance_Å": {"r²SCAN": 1.594, "LDA": 1.531, "PBE0": 1.596, "ωB97M-V": 1.614, "Hartree–Fock": 1.796, "MP2": 1.633, "CCSD(T)": 1.648, "ZBL": 1.907, "Kr–C": 1.891, "Molière": 1.963}, "formulas'_errors_in_%_of_r²SCAN's_distance": {"ZBL": 19.6, "Kr–C": 18.6, "Molière": 23.1}, "of_the_methods_but_Hartree–Fock": {"spread_in_%_of_r²SCAN's_distance": 7.3, "against_ZBL": "all stop the atoms closer together"}}, {"energy_eV": 10, "distance_Å": {"r²SCAN": 1.324, "LDA": 1.296, "PBE0": 1.323, "ωB97M-V": 1.33, "Hartree–Fock": 1.4, "MP2": 1.334, "CCSD(T)": 1.341, "ZBL": 1.486, "Kr–C": 1.503, "Molière": 1.591}, "formulas'_errors_in_%_of_r²SCAN's_distance": {"ZBL": 12.3, "Kr–C": 13.6, "Molière": 20.2}, "of_the_methods_but_Hartree–Fock": {"spread_in_%_of_r²SCAN's_distance": 3.4, "against_ZBL": "all stop the atoms closer together"}}, {"energy_eV": 30, "distance_Å": {"r²SCAN": 1.083, "LDA": 1.071, "PBE0": 1.083, "ωB97M-V": 1.085, "Hartree–Fock": 1.107, "MP2": 1.086, "CCSD(T)": 1.089, "ZBL": 1.152, "Kr–C": 1.174, "Molière": 1.265}, "formulas'_errors_in_%_of_r²SCAN's_distance": {"ZBL": 6.3, "Kr–C": 8.4, "Molière": 16.8}, "of_the_methods_but_Hartree–Fock": {"spread_in_%_of_r²SCAN's_distance": 1.6, "against_ZBL": "all stop the atoms closer together"}}, {"energy_eV": 100, "distance_Å": {"r²SCAN": 0.832, "LDA": 0.826, "PBE0": 0.832, "ωB97M-V": 0.832, "Hartree–Fock": 0.84, "MP2": 0.833, "CCSD(T)": 0.834, "ZBL": 0.836, "Kr–C": 0.854, "Molière": 0.93}, "formulas'_errors_in_%_of_r²SCAN's_distance": {"ZBL": 0.5, "Kr–C": 2.7, "Molière": 11.9}, "of_the_methods_but_Hartree–Fock": {"spread_in_%_of_r²SCAN's_distance": 0.9, "against_ZBL": "all stop the atoms closer together"}}, {"energy_eV": 300, "distance_Å": {"r²SCAN": 0.598, "LDA": 0.596, "PBE0": 0.598, "ωB97M-V": 0.599, "Hartree–Fock": 0.601, "MP2": 0.599, "CCSD(T)": 0.599, "ZBL": 0.596, "Kr–C": 0.609, "Molière": 0.654}, "formulas'_errors_in_%_of_r²SCAN's_distance": {"ZBL": -0.4, "Kr–C": 1.8, "Molière": 9.3}, "of_the_methods_but_Hartree–Fock": {"spread_in_%_of_r²SCAN's_distance": 0.5, "against_ZBL": "all stop the atoms farther apart"}}, {"energy_eV": 1000, "distance_Å": {"r²SCAN": 0.3899, "LDA": 0.3891, "PBE0": 0.3898, "ωB97M-V": 0.39, "Hartree–Fock": 0.3906, "MP2": 0.39, "CCSD(T)": 0.39, "ZBL": 0.3861, "Kr–C": 0.3936, "Molière": 0.4037}, "formulas'_errors_in_%_of_r²SCAN's_distance": {"ZBL": -1.0, "Kr–C": 1.0, "Molière": 3.5}, "of_the_methods_but_Hartree–Fock": {"spread_in_%_of_r²SCAN's_distance": 0.2, "against_ZBL": "all stop the atoms farther apart"}}, {"energy_eV": 3000, "distance_Å": {"r²SCAN": 0.2417, "LDA": 0.2413, "PBE0": 0.2416, "ωB97M-V": 0.2417, "Hartree–Fock": 0.2419, "MP2": 0.2417, "CCSD(T)": 0.2417, "ZBL": 0.2416, "Kr–C": 0.2436, "Molière": 0.2407}, "formulas'_errors_in_%_of_r²SCAN's_distance": {"ZBL": 0.0, "Kr–C": 0.8, "Molière": -0.4}, "of_the_methods_but_Hartree–Fock": {"spread_in_%_of_r²SCAN's_distance": 0.1, "against_ZBL": "they disagree on the sign"}}]}, "momentum_transfer_cross_section": {"about": "The classical scattering integral of 1 − cos θ over the impact area, at that energy in the centre-of-mass frame, by our own quadrature. A calculated curve counts only where it's positive, so the pair's attraction is left out. The nuclear stopping is the energy that the moving atom loses to one at rest, integrated over the impact area, and so is that area times half its loss in a head-on collision. It's for the elements' mean masses, and leaves out electronic stopping.", "values": [{"energy_eV": 100, "area_Å²": {"r²SCAN": 2.59, "LDA": 2.55, "PBE0": 2.58, "ωB97M-V": 2.59, "Hartree–Fock": 2.64, "MP2": 2.59, "CCSD(T)": 2.6, "ZBL": 2.7, "Kr–C": 2.82, "Molière": 3.34}, "formulas'_errors_in_%_of_r²SCAN's_area": {"ZBL": 4.5, "Kr–C": 9.1, "Molière": 29.1}, "nuclear_stopping": {"C on Rb": {"energy_in_the_laboratory_eV": 114, "eV_Å²": {"r²SCAN": 63.7, "ZBL": 66.6}}, "Rb on C": {"energy_in_the_laboratory_eV": 812, "eV_Å²": {"r²SCAN": 453.0, "ZBL": 474.0}}}}, {"energy_eV": 300, "area_Å²": {"r²SCAN": 1.45, "LDA": 1.44, "PBE0": 1.45, "ωB97M-V": 1.45, "Hartree–Fock": 1.47, "MP2": 1.45, "CCSD(T)": 1.45, "ZBL": 1.43, "Kr–C": 1.49, "Molière": 1.76}, "formulas'_errors_in_%_of_r²SCAN's_area": {"ZBL": -1.5, "Kr–C": 3.0, "Molière": 21.2}, "nuclear_stopping": {"C on Rb": {"energy_in_the_laboratory_eV": 342, "eV_Å²": {"r²SCAN": 107.0, "ZBL": 106.0}}, "Rb on C": {"energy_in_the_laboratory_eV": 2435, "eV_Å²": {"r²SCAN": 763.0, "ZBL": 751.0}}}}, {"energy_eV": 1000, "area_Å²": {"r²SCAN": 0.645, "LDA": 0.642, "PBE0": 0.645, "ωB97M-V": 0.645, "Hartree–Fock": 0.648, "MP2": 0.645, "CCSD(T)": 0.645, "ZBL": 0.635, "Kr–C": 0.663, "Molière": 0.731}, "formulas'_errors_in_%_of_r²SCAN's_area": {"ZBL": -1.5, "Kr–C": 2.9, "Molière": 13.4}, "nuclear_stopping": {"C on Rb": {"energy_in_the_laboratory_eV": 1141, "eV_Å²": {"r²SCAN": 159.0, "ZBL": 156.0}}, "Rb on C": {"energy_in_the_laboratory_eV": 8116, "eV_Å²": {"r²SCAN": 1130.0, "ZBL": 1110.0}}}}, {"energy_eV": 3000, "area_Å²": {"r²SCAN": 0.274, "LDA": 0.273, "PBE0": 0.274, "ωB97M-V": 0.274, "Hartree–Fock": 0.275, "MP2": 0.274, "CCSD(T)": 0.274, "ZBL": 0.268, "Kr–C": 0.276, "Molière": 0.28}, "formulas'_errors_in_%_of_r²SCAN's_area": {"ZBL": -2.2, "Kr–C": 0.7, "Molière": 2.2}, "nuclear_stopping": {"C on Rb": {"energy_in_the_laboratory_eV": 3422, "eV_Å²": {"r²SCAN": 202.0, "ZBL": 198.0}}, "Rb on C": {"energy_in_the_laboratory_eV": 24347, "eV_Å²": {"r²SCAN": 1440.0, "ZBL": 1410.0}}}}]}, "electronic_states": {"about": "In r²SCAN. The screening is the energy as a share of the bare nuclei's repulsion. The spin is the excess of electrons with one spin over those with the other, or 2S. Where S² is well over S(S + 1), the determinant mixes several spin states, and its spin needn't be the true ground state's. Other methods' spins are given where their lowest configuration's differs. A dipole is positive if the second atom's end is. The next configuration's energy is over the lowest's, and is given only where one that was run lies within 1 eV. It has to differ in its numbers of σ, π, δ or φ electrons, or of doubly filled orbitals.", "values": [{"distance_Å": 0.125, "screening": 0.408, "electrons": "19 σ, 20 π, 4 δ", "spin": 1, "S²": 0.75, "highest_filled_level_eV": -3.83, "dipole_D": 0.15, "next_configuration_eV": 0.77, "starts_tried": 14}, {"distance_Å": 0.15, "screening": 0.353, "electrons": "19 σ, 20 π, 4 δ", "spin": 1, "S²": 0.75, "highest_filled_level_eV": -3.78, "dipole_D": -0.02, "next_configuration_eV": 0.73, "starts_tried": 15}, {"distance_Å": 0.2, "screening": 0.272, "electrons": "19 σ, 20 π, 4 δ", "spin": 1, "S²": 0.75, "highest_filled_level_eV": -3.71, "dipole_D": -0.13, "next_configuration_eV": 0.38, "starts_tried": 19}, {"distance_Å": 0.25, "screening": 0.219, "electrons": "19 σ, 20 π, 4 δ", "spin": 1, "S²": 0.75, "highest_filled_level_eV": -3.65, "dipole_D": -0.08, "next_configuration_eV": 0.41, "starts_tried": 16}, {"distance_Å": 0.3, "screening": 0.18, "electrons": "19 σ, 20 π, 4 δ", "spin": 1, "S²": 0.75, "highest_filled_level_eV": -3.42, "dipole_D": -0.64, "next_configuration_eV": 0.88, "starts_tried": 15}, {"distance_Å": 0.35, "screening": 0.145, "electrons": "19 σ, 20 π, 4 δ", "spin": 1, "S²": 0.75, "highest_filled_level_eV": -3.67, "dipole_D": -0.17, "next_configuration_eV": 0.53, "starts_tried": 15}, {"distance_Å": 0.4, "screening": 0.117, "electrons": "19 σ, 20 π, 4 δ", "spin": 1, "S²": 0.75, "highest_filled_level_eV": -3.48, "dipole_D": -0.66, "starts_tried": 14}, {"distance_Å": 0.45, "screening": 0.0953, "electrons": "19 σ, 20 π, 4 δ", "spin": 1, "S²": 0.75, "highest_filled_level_eV": -3.43, "dipole_D": -1.13, "starts_tried": 11}, {"distance_Å": 0.5, "screening": 0.0787, "electrons": "19 σ, 20 π, 4 δ", "spin": 1, "S²": 0.75, "highest_filled_level_eV": -3.56, "dipole_D": -1.53, "starts_tried": 9}, {"distance_Å": 0.6, "screening": 0.0558, "electrons": "19 σ, 20 π, 4 δ", "spin": 1, "S²": 0.75, "highest_filled_level_eV": -4.1, "dipole_D": -2.11, "starts_tried": 7}, {"distance_Å": 0.7, "screening": 0.0407, "electrons": "20 σ, 19 π, 4 δ", "spin": 1, "S²": 0.76, "highest_filled_level_eV": -4.35, "dipole_D": 0.74, "next_configuration_eV": 0.92, "starts_tried": 6}, {"distance_Å": 0.8, "screening": 0.0291, "electrons": "20 σ, 19 π, 4 δ", "spin": 1, "S²": 0.75, "highest_filled_level_eV": -4.04, "dipole_D": 1.58, "starts_tried": 8}, {"distance_Å": 0.9, "screening": 0.0203, "electrons": "20 σ, 19 π, 4 δ", "spin": 1, "S²": 0.76, "highest_filled_level_eV": -3.93, "dipole_D": 2.46, "starts_tried": 8}, {"distance_Å": 1.0, "screening": 0.014, "electrons": "20 σ, 19 π, 4 δ", "spin": 1, "S²": 0.76, "highest_filled_level_eV": -3.9, "dipole_D": 3.34, "starts_tried": 8}, {"distance_Å": 1.1, "screening": 0.00955, "electrons": "20 σ, 19 π, 4 δ", "spin": 1, "S²": 0.76, "highest_filled_level_eV": -3.87, "dipole_D": 4.15, "starts_tried": 9}, {"distance_Å": 1.2, "screening": 0.00654, "electrons": "20 σ, 19 π, 4 δ", "spin": 1, "S²": 0.76, "highest_filled_level_eV": -3.77, "dipole_D": 4.81, "starts_tried": 10}, {"distance_Å": 1.3, "screening": 0.00451, "electrons": "20 σ, 19 π, 4 δ", "spin": 1, "S²": 0.76, "highest_filled_level_eV": -3.6, "dipole_D": 5.27, "starts_tried": 10}, {"distance_Å": 1.4, "screening": 0.00313, "electrons": "20 σ, 19 π, 4 δ", "spin": 1, "S²": 0.76, "highest_filled_level_eV": -3.4, "dipole_D": 5.57, "starts_tried": 10}, {"distance_Å": 1.5, "screening": 0.00216, "electrons": "20 σ, 19 π, 4 δ", "spin": 1, "S²": 0.76, "highest_filled_level_eV": -3.2, "dipole_D": 5.78, "starts_tried": 11}, {"distance_Å": 1.6, "screening": 0.00146, "electrons": "20 σ, 19 π, 4 δ", "spin": 1, "S²": 0.76, "highest_filled_level_eV": -3.03, "dipole_D": 5.97, "starts_tried": 11}, {"distance_Å": 1.8, "screening": 0.000558, "electrons": "20 σ, 19 π, 4 δ", "spin": 1, "S²": 0.76, "highest_filled_level_eV": -2.74, "dipole_D": 6.39, "spin_in_other_methods": {"Hartree–Fock": 3}, "next_configuration_eV": 0.07, "starts_tried": 11}, {"distance_Å": 2.0, "screening": -0.000473, "electrons": "21 σ, 18 π, 4 δ", "spin": 3, "S²": 3.76, "highest_filled_level_eV": -3.05, "dipole_D": 5.74, "next_configuration_eV": 0.82, "starts_tried": 13}, {"distance_Å": 2.2, "screening": -0.00122, "electrons": "21 σ, 18 π, 4 δ", "spin": 3, "S²": 3.76, "highest_filled_level_eV": -3.23, "dipole_D": 7.0, "starts_tried": 13}]}, "convergence_with_the_basis": [{"distance_Å": 0.25, "r²SCAN_eV": {"double_zeta": 2816.2, "triple_zeta": 2802.0, "quadruple_zeta": 2801.1}, "triple_over_quadruple_in_%": 0.0}, {"distance_Å": 0.6, "r²SCAN_eV": {"double_zeta": 299.6, "triple_zeta": 297.4, "quadruple_zeta": 297.1}, "triple_over_quadruple_in_%": 0.1}, {"distance_Å": 1.1, "r²SCAN_eV": {"double_zeta": 28.48, "triple_zeta": 27.76, "quadruple_zeta": 27.68}, "triple_over_quadruple_in_%": 0.3}, {"distance_Å": 1.6, "r²SCAN_eV": {"double_zeta": 3.044, "triple_zeta": 2.925, "quadruple_zeta": 2.903}, "triple_over_quadruple_in_%": 0.8}], "against_VASP": {"about": "How close VASP's PAW files can come. These are other runs than those above: r²SCAN without spin and with Fermi smearing of 0.3 eV, for the pair and its atoms, so that both codes treat spin and occupations alike. The values are free energies. VASP had its PBE-made files, a cubic box of 11 Å and the stated cutoff. Its error is against PySCF with all electrons, and includes those of its frozen cores, its overlapping spheres, its cutoff and its box, and that of PySCF's basis. The box's reached 3.5% in tests with Cs, at 3 eV. VASP's error is given as a percentage only where the all-electron repulsion is over 3 eV. A null is a run that didn't converge or finish, as VASP's may not where its spheres overlap far.", "values": [{"distance_Å": 0.7, "all_electrons_eV": 184.5, "VASP_eV": {"C and Rb_pv at 400 eV": 154.2, "C and Rb_sv at 400 eV": 160.9, "C_h_GW and Rb_sv_GW at 900 eV": null}, "error_in_%": {"C and Rb_pv at 400 eV": -16.5, "C and Rb_sv at 400 eV": -12.8}}, {"distance_Å": 0.8, "all_electrons_eV": 115.2, "VASP_eV": {"C and Rb_pv at 400 eV": 103.6, "C and Rb_sv at 400 eV": 105.9, "C_h_GW and Rb_sv_GW at 900 eV": 115.5}, "error_in_%": {"C and Rb_pv at 400 eV": -10.1, "C and Rb_sv at 400 eV": -8.1, "C_h_GW and Rb_sv_GW at 900 eV": 0.3}}, {"distance_Å": 0.9, "all_electrons_eV": 71.14, "VASP_eV": {"C and Rb_pv at 400 eV": 69.5, "C and Rb_sv at 400 eV": 70.1, "C_h_GW and Rb_sv_GW at 900 eV": 72.74}, "error_in_%": {"C and Rb_pv at 400 eV": -2.3, "C and Rb_sv at 400 eV": -1.5, "C_h_GW and Rb_sv_GW at 900 eV": 2.2}}, {"distance_Å": 1.0, "all_electrons_eV": 43.62, "VASP_eV": {"C and Rb_pv at 400 eV": 46.52, "C and Rb_sv at 400 eV": 45.64, "C_h_GW and Rb_sv_GW at 900 eV": 44.82}, "error_in_%": {"C and Rb_pv at 400 eV": 6.7, "C and Rb_sv at 400 eV": 4.6, "C_h_GW and Rb_sv_GW at 900 eV": 2.7}}, {"distance_Å": 1.1, "all_electrons_eV": 26.74, "VASP_eV": {"C and Rb_pv at 400 eV": 31.1, "C and Rb_sv at 400 eV": 29.12, "C_h_GW and Rb_sv_GW at 900 eV": 27.49}, "error_in_%": {"C and Rb_pv at 400 eV": 16.3, "C and Rb_sv at 400 eV": 8.9, "C_h_GW and Rb_sv_GW at 900 eV": 2.8}}, {"distance_Å": 1.2, "all_electrons_eV": 16.45, "VASP_eV": {"C and Rb_pv at 400 eV": 20.79, "C and Rb_sv at 400 eV": 18.32, "C_h_GW and Rb_sv_GW at 900 eV": 16.87}, "error_in_%": {"C and Rb_pv at 400 eV": 26.4, "C and Rb_sv at 400 eV": 11.4, "C_h_GW and Rb_sv_GW at 900 eV": 2.6}}, {"distance_Å": 1.3, "all_electrons_eV": 10.14, "VASP_eV": {"C and Rb_pv at 400 eV": 13.85, "C and Rb_sv at 400 eV": 11.41, "C_h_GW and Rb_sv_GW at 900 eV": 10.36}, "error_in_%": {"C and Rb_pv at 400 eV": 36.6, "C and Rb_sv at 400 eV": 12.5, "C_h_GW and Rb_sv_GW at 900 eV": 2.2}}, {"distance_Å": 1.4, "all_electrons_eV": 6.202, "VASP_eV": {"C and Rb_pv at 400 eV": 9.13, "C and Rb_sv at 400 eV": 7.009, "C_h_GW and Rb_sv_GW at 900 eV": 6.325}, "error_in_%": {"C and Rb_pv at 400 eV": 47.2, "C and Rb_sv at 400 eV": 13.0, "C_h_GW and Rb_sv_GW at 900 eV": 2.0}}, {"distance_Å": 1.5, "all_electrons_eV": 3.679, "VASP_eV": {"C and Rb_pv at 400 eV": 5.881, "C and Rb_sv at 400 eV": 4.188, "C_h_GW and Rb_sv_GW at 900 eV": 3.763}, "error_in_%": {"C and Rb_pv at 400 eV": 59.8, "C and Rb_sv at 400 eV": 13.8, "C_h_GW and Rb_sv_GW at 900 eV": 2.3}}, {"distance_Å": 1.6, "all_electrons_eV": 2.011, "VASP_eV": {"C and Rb_pv at 400 eV": 3.626, "C and Rb_sv at 400 eV": 2.348, "C_h_GW and Rb_sv_GW at 900 eV": 2.082}}, {"distance_Å": 1.8, "all_electrons_eV": 0.089, "VASP_eV": {"C and Rb_pv at 400 eV": 0.935, "C and Rb_sv at 400 eV": 0.269, "C_h_GW and Rb_sv_GW at 900 eV": 0.161}}]}, "run_times": ["a free atom's levels in PySCF, in r²SCAN and then Hartree–Fock, to choose its frozen core, 2 runs (1 atoms): 2 to 5 s each on 16 vCPUs (AMD EPYC).", "all-electron runs of a free atom in PySCF: a search of its configurations in r²SCAN, and then LDA, PBE0, ωB97M-V, Hartree–Fock, MP2 and CCSD(T), 2 runs (1 atoms): 6 to 52 s each on 16 vCPUs (AMD EPYC).", "all-electron runs of the pair at each distance in PySCF: a search of its configurations in r²SCAN, and then LDA, PBE0, ωB97M-V, Hartree–Fock, MP2 and CCSD(T) (2 atoms): 2,884 s on 16 vCPUs (AMD EPYC).", "a search of the pair's configurations, in all-electron Hartree–Fock in PySCF (2 atoms): 343 s on 16 vCPUs (AMD EPYC).", "all-electron r²SCAN single points without spin in PySCF, of the pair and its atoms (2 atoms): 70 s on 16 vCPUs (Intel Xeon)."]}